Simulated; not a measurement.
{"formula": "UCoGe", "space_group": "Pnma", "property": "orbital make-up of the electronic states", "method": {"name": "r²SCAN, with Löwdin's projections of the states", "program": "our DFT code", "known_error": "In our tests on 61 crystals, our DFT code and VASP agreed within 0.05 eV on a centre and 1 point on a share nine times in ten, but another choice of orbitals often changes a share by 10 to 60% of itself, and typically moves a centre by 0.1 eV, or by 0.3 for an early metal's d and 0.7 for a metal's p."}, "notes": ["Our DFT code projects the states on free atoms' orbitals, made orthogonal by Löwdin's method, and our own script averages over energy, so counts and shares are approximate.", "A shell's centre is the mean energy of the middle 80% of its filled states, over all its element's atoms, and its marks are the means around their 10% and 90% points. Its count includes its share of the bonds, so a formally empty shell has one too.", "Energies are from the Fermi level, and states are counted down to −12 eV, or −17 for U 6d, Ge 4s and Ge 4p. A shell may have gaps between its marks, so its centre is a mean and needn't be a level. Weight in a distant band can pull a mark far out, and the centre too.", "In reality the 5f states of U are much changed by spin–orbit coupling and by correlation, which are left out, so their figures are only a rough guide.", "Densities of states are of both spins, and are converged to about 5%, except beside narrow peaks and in dips. Those at the Fermi level are averaged over about 0.1 eV, so beside a steep edge they take in its tail.", "The rest of the states lies in shells that aren't named, such as most elements' outer s, or in no orbital, as between the atoms. Most metals' empty p shells aren't projected on, so their neighbours' counts and shares take in part of that weight.", "The d shell of U is wide enough to take in part of the neighbours' states, so its weight in the filled states and at the Fermi level can be too high.", "The remaining notes are on the crystal's structure and ground state.", "A partly filled 5f shell has several states in r²SCAN, and a calculation can end in one that is up to 0.1 eV per atom above the lowest, with another gap and another ranking of the magnetic orders. In our tests, r²SCAN's volumes for metals with moments on uranium ran from 4% too small to 7% too large.", "DFT can miss strong correlation in the 5f bands of uranium, so the real states at the Fermi level may be quite different.", "r²SCAN can give a metal moments that are too large, or that the real one lacks, and can choose the wrong order."], "caution": "The crystal's structure or ground state is in some doubt; see the notes after the results.", "structure": {"cell": {"a": 6.91, "b": 4.267, "c": 7.179}, "sites": [["U", "4c", 0.0085, 0.25, 0.2175], ["Co", "4c", 0.281, 0.25, 0.9208], ["Ge", "4c", 0.2014, 0.25, 0.5879]], "relaxed_in": "r²SCAN", "starting_structure": "a calculated one from the Materials Project"}, "values": {"filled_shells": {"U 6d": {"electrons_per_atom": 2.9, "centre_eV": -2.99, "lower_mark_eV": -7.8, "upper_mark_eV": -0.7}, "U 5f": {"electrons_per_atom": 2.9, "centre_eV": -0.88, "lower_mark_eV": -2.4, "upper_mark_eV": -0.2}, "Co 3d": {"electrons_per_atom": 7.7, "centre_eV": -2.13, "lower_mark_eV": -3.6, "upper_mark_eV": -0.8}, "Ge 4s": {"electrons_per_atom": 1.2, "centre_eV": -8.84, "lower_mark_eV": -9.6, "upper_mark_eV": -5.5}, "Ge 4p": {"electrons_per_atom": 2.8, "centre_eV": -2.81, "lower_mark_eV": -4.7, "upper_mark_eV": -0.6}}, "states_at_the_fermi_level_per_eV_per_atom": 0.48, "mean_states_per_eV_per_atom_in_ranges_from_the_fermi_level": {"−1.5 to 0 eV": 1.42, "−0.3 to 0 eV": 0.83, "0 to 0.3 eV": 0.68, "0 to 1.5 eV": 1.59}, "shares_at_the_fermi_level_percent": {"U 5f": 66, "Co 3d": 15, "Ge 4p": 10, "U 6d": 7, "the rest": 2}, "states_at_the_fermi_level_per_eV_per_atom_of_its_element": {"U 6d": 0.1, "U 5f": 0.95, "Co 3d": 0.21, "Ge 4s": 0.006, "Ge 4p": 0.14}}, "ground_state": {"method": "r²SCAN", "program": "our DFT code", "energy_above_hull_meV_per_atom": 0, "magnetic_order": "ferrimagnetic", "kind_of_order_is_decided_in_this_method": false}, "notes_on_the_results": {"notes": ["Within 1.5 eV of the Fermi level the density of states, per eV and atom and averaged over about 0.1 eV, is highest (3.11) at +1.45 eV. Within 1.5 eV of the Fermi level it is lowest (0.44) at −0.05 eV.", "The remaining notes are on the crystal's structure and ground state.", "The ground state's moments on uranium are the spins alone, without the orbital moments that spin–orbit coupling brings. The real moments on uranium, and their order, may be quite different, and in many such metals they vanish.", "The magnetic order is undecided, since the lowest states are too close to rank with confidence."]}, "run_times": {"this_property": ["Our DFT code, r²SCAN single point with density of states (12 atoms, 200 k-points, 1,350-point k-mesh for the density of states, spin-polarised): 2.5 min on 16 vCPUs (AMD EPYC)."]}}